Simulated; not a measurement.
{"formula": "SnS", "space_group": "Pnma", "property": "sound speeds, the Debye temperature, and rough estimates of the thermal conductivity", "method": {"name": "Christoffel's equation for sound, starting from the crystal as relaxed in r²SCAN", "program": "dft", "run_in": "r²SCAN", "by_quantity": ["Debye temperature, longitudinal speed of sound, transverse speed of sound: r²SCAN, from the elastic constants"], "in_general": "The elastic constants, from strained cells in the ground state's own method, give the speeds and the Debye temperature. Cahill's model gives the conductivity of a glass, and Slack's formula a rough one for the crystal, with no scattering calculated and the anharmonicity guessed from Poisson's ratio. In our test on 51 measured crystals, with r²SCAN's elastic constants, Slack's was typically off by a factor of 2.6, either way. The ground state's own program gives the stresses. Our own scripts fit the elastic constants to them, and apply the published formulas.", "caveats": ["r²SCAN has no long-range dispersion forces, so any speed that rests on contacts between neutral layers, chains or molecules is unsure."]}, "notes": ["r²SCAN has no long-range dispersion forces, so any speed that rests on contacts between neutral layers, chains or molecules is unsure."], "values": {"longitudinal_sound_speed_of_a_polycrystal_in_km/s": 3.17, "shear_sound_speed_of_a_polycrystal_in_km/s": 1.92, "Debye_mean_of_the_sound_speeds_in_km/s": 2.07, "highest_sound_speed_in_any_direction_in_km/s": 4.04, "lowest_sound_speed_in_any_direction_in_km/s": 1.31, "acoustic_impedance_of_a_polycrystal_in_MRayl": 15.5, "Debye_temperature_from_the_elastic_constants_in_K": 209, "least_lattice_thermal_conductivity_at_300_K_by_Cahill's_model_in_W/(m_K)": 0.44, "lattice_thermal_conductivity_at_300_K_by_Slack's_formula_in_W/(m_K)": 3.2}, "structure": {"cell": {"a": 11.335, "b": 3.954, "c": 4.557}, "sites": [["Sn", "4c", 0.1207, 0.25, 0.1363], ["S", "4c", 0.3481, 0.25, 0.0126]], "relaxed_in": "r²SCAN", "starting_structure": "a measured one from the Crystallography Open Database"}, "notes_on_the_results": {"notes": ["Sound, from the elastic constants by the DFT code's r²SCAN: in a polycrystal 3.17 km/s lengthwise and 1.92 in shear, from a bulk modulus of 25.1 GPa, a shear modulus of 18.0 GPa and a density of 4.90 g/cm³. Its acoustic impedance is 15.5 MRayl.", "The three waves' speeds in km/s are 2.70, 2.14 and 2.04 along a; 3.96, 2.54 and 2.14 along b; 2.54, 2.46 and 2.04 along c. Over all directions they range from 1.31 to 4.04.", "Debye temperature: 209 K, from a mean speed of 2.07 km/s, which is over the single crystal's directions and weights the slowest waves most.", "Cahill's model gives 0.44 W/(m K) at 300 K for the conductivity that its lattice would have as a glass, which is roughly the least that it could have.", "Slack's formula gives 3.2 W/(m K) at 300 K, for 8 atoms in the primitive cell and a Grüneisen parameter of 1.33, which is only guessed from Poisson's ratio, 0.21. No scattering of phonons was calculated."]}, "run_times": {"this_calculation": ["r²SCAN relaxation in a fixed cell for the elastic constants, 6 runs (8 atoms, 100 k-points): from 21 s to 31 s (both of those: 6 steps) on 16 vCPUs, summing to 2.5 min.", "r²SCAN relaxation in a fixed cell for the elastic constants (8 atoms, 100 k-points, 1 step): 16 s on 4 vCPUs (AMD EPYC).", "Together these used 41 vCPU-minutes."]}}